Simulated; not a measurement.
{"formula": "LaYIn2Se4", "space_group": "P2/m", "property": "lattice thermal conductivity", "of": {"temperature_K": 600}, "method": {"name": "the phonons' Boltzmann equation with three-phonon, four-phonon and isotope scattering, and wave-like tunnelling between branches, on forces from r²SCAN+rVV10", "program": "The DFT code, phono3py 4.13 and FourPhonon 1.3, with our own scripts for the force constants", "known_error": "In our tests near 300 K, some in PBEsol, crystals that were too anharmonic for this method or had imaginary modes came out at 0.3 to 4 times the measured value."}, "notes": ["La and Y are ordered here on sites with like surroundings, over which a real sample may mix them at random. The conductivity is the ordered model's. Scattering by disorder is left out, so the disordered alloy's may be several times lower, above all where it mixes unlike masses.", "An element's sites are numbered in the order in which the structure lists them.", "Wavevectors q are in the reciprocal axes of the conventional cell."], "caution": "Some of these results are doubtful; see the notes after them.", "values": {"conductivity_W_per_m_K": null}, "structure": {"cell": {"a": 7.338, "b": 4.226, "c": 8.017, "beta": 107.63}, "sites": [["La", "1a", 0, 0, 0], ["Y", "1e", 0.5, 0.5, 0], ["In", "1f", 0, 0.5, 0.5], ["In", "1g", 0.5, 0, 0.5], ["Se", "2m", 0.274, 0, 0.7883], ["Se", "2n", 0.2509, 0.5, 0.2168]], "relaxed_in": "r²SCAN+rVV10", "starting_structure": "a calculated one from the Alexandria database"}, "ground_state": {"method": "r²SCAN+rVV10", "program": "dft", "energy_above_hull_meV_per_atom": 87, "magnetic_order": "none"}, "notes_on_the_results": {"notes": ["The conductivity isn't settled, since in displacements as large as thermal motion's at 600 K the cubic forces are 30.4% of the harmonic ones, and we trust force constants of the lattice at rest only up to 30%. The fitted force constants give no imaginary phonon.", "Its phonons' widths are on average 22.7% of their frequencies, counting none as over 100%, where we trust this perturbation theory only up to 8%. Without four-phonon scattering, whose calculated rates are unsure once they are so high, the mean width would be 8.2%. The solution itself came to 0.37 W/(m K), as a mean over directions. That and the figures below may be far off, and count as no values. In our tests, crystals that were too anharmonic mostly came out at 0.4 to 0.9 times their measured conductivities, but CuI at 4 times. The force constants were fitted to the forces in 178 randomly displaced supercells, with Born charges found by perturbation theory with r²SCAN.", "By direction, the solution came to 0.42 W/(m K) along a, 0.42 along b and 0.28 along c, and its principal values are 0.27, 0.42 and 0.42. The lowest lies 2° from the normal to a and b.", "The heat capacity is 1.39 MJ/(m³ K). In displacements as large as classical thermal motion's, the cubic forces are 30% of the harmonic ones. The strongest bonds set that figure, which says little of a loosely held atom. Over all the modes, most of which carry little heat, the phonons' widths are on average 22.7% of their frequencies, and would be 8.2% without four-phonon scattering. Four-phonon collisions make 41% of the scattering of those that carry the heat.", "Half of the heat is carried by phonons below 72 cm⁻¹, and nine tenths below 169, in a spectrum that reaches 207. Half is carried by free paths of over 0.72 nm, in modes that hold 6.3% of the heat capacity. Half is carried by phonons that are faster than 1.4 km/s, and half by those that live longer than 0.53 ps. These medians follow whichever modes still carry the heat, so more scattering can raise them.", "By frequency, in steps of 20 cm⁻¹ from zero, the shares of the heat are 21, 10, 10, 14, 14, 5, 5, 7, 8 and 5%. By branch, counted from the lowest at each wavevector, the first 6 carry 15, 13, 3, 2, 3 and 4%, and the other 18 together 61%.", "These are the 8 modes with the largest shares of the heat on this mesh of 1,377 wavevectors, each with its number of equivalent wavevectors, its frequency, speed and lifetime, and their joint share: branch 1 at q = (0, 1/17, 1/9), ×4, 12 cm⁻¹, 1.8 km/s, 12 ps, 1.8%; branch 1 at q = (1/9, 0, −1/9), ×2, 10 cm⁻¹, 1.7 km/s, 20 ps, 1.8%; branch 2 at q = (1/9, 0, 0), ×2, 12 cm⁻¹, 2.3 km/s, 9.4 ps, 1.4%; branch 2 at q = (1/9, 1/17, 0), ×4, 15 cm⁻¹, 2.3 km/s, 4.4 ps, 1.1%; branch 1 at q = (0, 1/17, 0), ×2, 7 cm⁻¹, 1.4 km/s, 20 ps, 1.1%; branch 2 at q = (1/9, 1/17, −1/9), ×4, 17 cm⁻¹, 2.2 km/s, 4.5 ps, 1.0%; branch 3 at q = (1/9, 0, 0), ×2, 18 cm⁻¹, 3.4 km/s, 3.0 ps, 1.0%; branch 2 at q = (0, 1/17, 1/9), ×4, 14 cm⁻¹, 2.5 km/s, 3.2 ps, 0.9%. The modes nearest Γ also stand for the longer waves that the mesh misses, so their shares, and those of the lowest frequencies, depend on the mesh. The four-phonon rates are sampled at random, so the lifetime and share of a mode that is scattered mostly that way can be far off.", "It would be 54% higher without four-phonon scattering, the same with one isotope of each element, and the same by relaxation times. Tunnelling between modes gives 54% of it, or 0.20 W/(m K), which is left out of the shares of the heat above. Our own correction for the longest sound waves, which phono3py's mesh samples poorly, gives 3% of the conductivity. In grains of 100 nm, whose walls scatter every phonon, it is 0.36 W/(m K), or 97% as much. That includes 0.20 W/(m K) of tunnelling, which was calculated again with the walls' scattering added to the modes' widths. Of the heat in those grains, tunnelling aside, half is carried below 74 cm⁻¹ and nine tenths below 170, and the lowest three branches carry 28%. With tunnelling, the conductivity within such a grain is 0.41 W/(m K) along a, 0.41 along b and 0.28 along c. Tunnelling isn't calculated again for the mean values without four-phonon scattering and with one isotope of each element, but is held at 0.20 W/(m K).", "By the fitted force constants, the lowest optical mode at Γ is 27 cm⁻¹, moving the atoms mostly along c, with 84% of its kinetic energy on In (54% on In1 and 29% on In2) and 11% on Se; and the lowest mode of the waves that double the cell, at q = (1/2, 0, 1/2), is 19 cm⁻¹, with 39% of its kinetic energy on Se (27% on Se2 and 12% on Se1), 31% on In (31% on In2) and 30% on La. Under 40 cm⁻¹ the fit can be off by tens of cm⁻¹, and can hide a weak instability. A mode can be low because its atoms are heavy, so these shares needn't show which atom is held most loosely.", "At 600 K its phonons are strongly damped. Heat then also shifts their frequencies, which is left out, and can change the value by a third or more.", "A separate calculation of its harmonic spectrum, by frozen waves, found no imaginary mode at its own wavevectors.", "The remaining notes are on the crystal's structure and ground state.", "At its size, the gap in r²SCAN+rVV10 is typically 20 to 40% too narrow, by our tests, and can be under half the real one."]}, "run_times": {"this_property": ["Drawing of randomly displaced supercells: 1 s on 4 vCPUs (AMD EPYC).", "r²SCAN+rVV10 single point, 138 runs: from 8 s (40 atoms, 4 k-points) to 38 s (40 atoms, 8 k-points) on 16 vCPUs, summing to 30 min.", "r²SCAN+rVV10 single point, 44 runs: from 15 s (24 atoms, 2×2×2 k-mesh) to 25 s (32 atoms, 4 k-points) on 4 vCPUs (AMD EPYC), summing to 15 min.", "r²SCAN DFPT permittivity and Born charges with their ground state (8 atoms, 100 k-points, further k-points of its own for the field's response): 42 s on 16 vCPUs (AMD EPYC).", "phono3py and FourPhonon, phonon Boltzmann transport with three-phonon scattering and randomly sampled four-phonon processes, after a fit of force constants to given forces (8 atoms, 1,377 three-phonon q-points): 5.5 min on 16 vCPUs (AMD EPYC).", "Together these used 11 vCPU-hours."]}}